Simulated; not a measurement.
{"film": "amorphous In–Ga–Zn oxide (In:Ga:Zn = 1:3:2)", "defect": "none", "method": "Plane-wave PAW DFT in VASP 6.6.1, with the potentials In_d, Ga_d_GW, Zn, O and H, at 450 eV, in a periodic amorphous cell of about 72 metal atoms, made self-consistent at the one k-point (¼, ¼, ¼). Each run begins with a rough one in PBEsol, which in a charged cell gives a BRMIX warning, as it starts from neutral atoms. Every run is a single point at a structure that r²SCAN relaxed in our DFT code, in a cell that a learned potential had quenched. r²SCAN and LAK are meta-GGAs, and HSE06 is a screened hybrid. A shift is a core electron's binding energy, as XPS sees it, less its element's mean in the perfect cell. An initial-state shift has no hole, and is that of the depth of r²SCAN's 1s level, for the metals too. A shift with the hole comes from the cost in total energy of taking an electron from one atom's O 1s, In 3d, Ga 2p or Zn 2p shell and out of the cell, while the valence electrons relax, without spin, and the atoms and the other core electrons are held. That cost less the 1s level's depth is set against its mean over eight O, or two atoms of that metal, drawn at random from the perfect cell, and the difference is added to the initial-state shift. So a cell's drawn atoms of one element have the same mean shift in every method, and the methods' agreement on the metals is partly by construction. The crystals were relaxed in r²SCAN in VASP, and then run likewise. In, Ga and Zn count as bonded to O within 2.65, 2.35 and 2.5 Å, and to H within 2.45, 2.2 and 2.25, and H to O within 1.3.", "film's_making": "The film is modelled by 8 cubic, periodic and stoichiometric cells of 168 atoms, with no surface and no hydrogen of their own. A learned potential cooled each from a melt, at 10 K/ps from 1,900 to 700 K, at no pressure. r²SCAN relaxed the cells to zero pressure, though a cube keeps a shear stress of about 1 GPa, and aged them: it put a vacancy (neutral, and +2) or a proton at each O, or a hydride beside each metal atom, relaxed, undid that and relaxed again, and kept any form that was over 0.04 eV lower with no O–O or metal–metal bond. A wider search can still find lower ones. A sputtered or ALD film isn't made so, and its structure may differ.", "known_errors": "An initial-state shift can have the wrong sign beside a defect: in our first 450 or so defects, r²SCAN's hole added 0.4 to 1.0 eV at a hydroxyl, and took 0.3 to 1.0 eV from a metal with trapped electrons, 0.2 ± 0.1 from a hydride's metal and 0.1 ± 0.2 from an O beside a vacancy. Beside a charged defect that was alone, with no free carriers, the shifts would be roughly 0.2 eV higher for each positive charge and lower for each negative one, which can be 100% of them, and that isn't added. The few drawn atoms leave the zero of the shifts with a hole unsure by about 0.04 eV, or 8% of a shift of 0.5 eV. In five defects' cells, a cutoff of 600 eV or four k-points moved r²SCAN's shifts by at most 0.01 eV, or 2% of their mean size. Between gases, such shifts were within about 5% of those of PySCF with all electrons, though each metal had only two or three gases. No larger cell was tried, and no second code has repeated a film.", "lab_check": "Against hydroxyls' measured O 1s shifts in eight crystalline hydroxides and oxyhydroxides, r²SCAN's were 14% (0.16 eV) off on average, mostly too small, which passes our bar of 25%. LAK's and HSE06's were 12% off. In amorphous InGaZnO₄, ZnGa₂O₄ and ZnAl₂O₄, seven separations of O 1s from a metal's line, less the same in that metal's own oxide, were 92% (0.23 eV) off in r²SCAN, which misses that bar, though the sources themselves scatter by 0.1 to 0.3 eV. The shifts of metal–metal bonds in GaSe and InSe had the right sign and were 33% too small, but are too few for a test. No shift at a vacancy or a hydride was checked.", "series": "XPS shifts: perfect cells of amorphous In–Ga–Zn oxide (In:Ga:Zn = 1:3:2)", "cell": {"name": "cell 1", "atoms": "In12 Ga36 Zn24 O96", "side_Å": 12.82, "film's_density_g/cm³": 5.48}, "atoms": [{"line": "In 3d of atom 1", "neighbours": "O at 2.01, 2.04, 2.06 and 2.12 Å; nearest metal Ga at 3.21 Å", "initial-state_shift_in_r²SCAN_eV": 0.05, "shift_with_the_hole_eV": {"r²SCAN": 0.05, "LAK": 0.05, "HSE06": 0.07}}, {"line": "In 3d of atom 8", "neighbours": "O at 2.03, 2.08, 2.10, 2.19 and 2.40 Å; nearest metal Ga at 2.93 Å", "initial-state_shift_in_r²SCAN_eV": -0.11, "shift_with_the_hole_eV": {"r²SCAN": -0.11, "LAK": -0.11, "HSE06": -0.13}}, {"line": "Ga 2p of atom 35", "neighbours": "O at 1.83, 1.84, 1.88 and 1.88 Å; nearest metal Zn at 2.85 Å", "initial-state_shift_in_r²SCAN_eV": 0.14, "shift_with_the_hole_eV": {"r²SCAN": 0.11, "LAK": 0.14, "HSE06": 0.12}}, {"line": "Ga 2p of atom 39", "neighbours": "O at 1.80, 1.82, 1.83 and 1.84 Å; nearest metal Ga at 3.04 Å", "initial-state_shift_in_r²SCAN_eV": -0.21, "shift_with_the_hole_eV": {"r²SCAN": -0.18, "LAK": -0.21, "HSE06": -0.19}}, {"line": "Zn 2p of atom 60", "neighbours": "O at 2.00, 2.00, 2.04, 2.13 and 2.31 Å; nearest metal Ga at 2.92 Å", "initial-state_shift_in_r²SCAN_eV": -0.06, "shift_with_the_hole_eV": {"r²SCAN": 0.01, "LAK": 0.04, "HSE06": 0.01}}, {"line": "Zn 2p of atom 61", "neighbours": "O at 1.89, 1.97, 2.00 and 2.01 Å; nearest metal In at 2.94 Å", "initial-state_shift_in_r²SCAN_eV": -0.17, "shift_with_the_hole_eV": {"r²SCAN": -0.24, "LAK": -0.27, "HSE06": -0.24}}, {"line": "O 1s of atom 82", "neighbours_(and_how_many_O_each_metal_has)": "Ga at 1.88 Å (4 O), Ga at 1.93 Å (5 O), Zn at 1.93 Å (4 O)", "initial-state_shift_in_r²SCAN_eV": 0.38, "shift_with_the_hole_eV": {"r²SCAN": 0.43, "LAK": 0.45, "HSE06": 0.46}}, {"line": "O 1s of atom 96", "neighbours_(and_how_many_O_each_metal_has)": "Ga at 1.92 Å (4 O), In at 2.17 Å (5 O), In at 2.22 Å (6 O), In at 2.47 Å (6 O)", "initial-state_shift_in_r²SCAN_eV": 0.2, "shift_with_the_hole_eV": {"r²SCAN": -0.03, "LAK": -0.01, "HSE06": -0.02}}, {"line": "O 1s of atom 97", "neighbours_(and_how_many_O_each_metal_has)": "Ga at 1.87 Å (4 O), Zn at 2.00 Å (5 O), In at 2.12 Å (5 O)", "initial-state_shift_in_r²SCAN_eV": 0.06, "shift_with_the_hole_eV": {"r²SCAN": -0.11, "LAK": -0.1, "HSE06": -0.1}}, {"line": "O 1s of atom 102", "neighbours_(and_how_many_O_each_metal_has)": "Ga at 1.83 Å (4 O), Ga at 1.87 Å (5 O), Ga at 1.96 Å (5 O)", "initial-state_shift_in_r²SCAN_eV": -0.33, "shift_with_the_hole_eV": {"r²SCAN": -0.08, "LAK": -0.08, "HSE06": -0.08}}, {"line": "O 1s of atom 118", "neighbours_(and_how_many_O_each_metal_has)": "Ga at 1.82 Å (4 O), Ga at 1.91 Å (6 O), Zn at 2.00 Å (5 O)", "initial-state_shift_in_r²SCAN_eV": -0.28, "shift_with_the_hole_eV": {"r²SCAN": -0.18, "LAK": -0.18, "HSE06": -0.2}}, {"line": "O 1s of atom 122", "neighbours_(and_how_many_O_each_metal_has)": "Ga at 1.87 Å (4 O), Zn at 1.90 Å (4 O), Zn at 1.96 Å (4 O), Zn at 1.98 Å (4 O)", "initial-state_shift_in_r²SCAN_eV": -0.1, "shift_with_the_hole_eV": {"r²SCAN": 0.05, "LAK": -0.02, "HSE06": 0.03}}, {"line": "O 1s of atom 163", "neighbours_(and_how_many_O_each_metal_has)": "Ga at 1.85 Å (4 O), Ga at 1.89 Å (4 O), Zn at 1.98 Å (4 O)", "initial-state_shift_in_r²SCAN_eV": 0.02, "shift_with_the_hole_eV": {"r²SCAN": 0.11, "LAK": 0.12, "HSE06": 0.11}}, {"line": "O 1s of atom 166", "neighbours_(and_how_many_O_each_metal_has)": "Ga at 1.87 Å (4 O), In at 2.08 Å (5 O), In at 2.48 Å (6 O)", "initial-state_shift_in_r²SCAN_eV": -0.54, "shift_with_the_hole_eV": {"r²SCAN": -0.76, "LAK": -0.75, "HSE06": -0.77}}], "initial-state_shifts_of_all_its_atoms_in_r²SCAN_eV": {"In": {"atoms": 12, "standard_deviation": 0.29, "least": -0.59, "most": 0.4, "mean_by_neighbours,_where_three_or_more_have_them": {"the 8 with 5 O": 0.03, "the 3 with 6 O": -0.09}}, "Ga": {"atoms": 36, "standard_deviation": 0.23, "least": -0.51, "most": 0.39, "mean_by_neighbours,_where_three_or_more_have_them": {"the 28 with 4 O": -0.01, "the 7 with 5 O": 0.11}}, "Zn": {"atoms": 24, "standard_deviation": 0.28, "least": -0.69, "most": 0.42, "mean_by_neighbours,_where_three_or_more_have_them": {"the 19 with 4 O": 0.03, "the 5 with 5 O": -0.11}}, "O": {"atoms": 96, "standard_deviation": 0.33, "least": -0.95, "most": 0.8, "mean_by_neighbours,_where_three_or_more_have_them": {"the 27 with Ga2Zn": -0.06, "the 4 with Ga2Zn2": 0.42, "the 8 with Ga3": 0.25, "the 4 with GaZn2": -0.16, "the 3 with GaZn3": 0.18, "the 4 with In2Ga": -0.15, "the 9 with InGa2": 0.04, "the 13 with InGaZn": -0.17, "the 4 with InGaZn2": 0.08, "the 5 with InZn3": -0.05}}}, "mean_binding_energy_of_O_1s_less_a_metal_line's,_less_the_same_in_its_crystalline_oxide_eV": {"In 3d, against In₂O₃": {"r²SCAN": 0.17, "LAK": 0.2, "HSE06": 0.12}, "Ga 2p, against β-Ga₂O₃": {"r²SCAN": -0.27, "LAK": -0.24, "HSE06": -0.29}, "Zn 2p, against ZnO": {"r²SCAN": -0.22, "LAK": -0.19, "HSE06": -0.19}}, "mean_seconds_for_one_hole_on_16_vCPUs,_with_the_last_two_starting_from_r²SCAN's_orbitals": {"the start in PBEsol": 281, "r²SCAN": 483, "LAK": 454, "HSE06": 2927}, "run_times": ["r²SCAN ground state, with core levels and field gradients, in VASP (168 atoms): 764 s on 16 vCPUs (AMD EPYC).", "single points with a core hole in r²SCAN, then LAK, then HSE06, in VASP, 14 runs (168 atoms): 2,862 to 5,835 s each on 16 vCPUs (AMD EPYC, Intel Xeon).", "LAK ground state, with core levels and field gradients, in VASP (168 atoms): 886 s on 16 vCPUs (AMD EPYC).", "HSE06 ground state, with core levels and field gradients, in VASP (168 atoms): 4,047 s on 16 vCPUs (AMD EPYC)."]}